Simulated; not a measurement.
{"formula": "SrCrF6", "space_group": "Fm-3m", "property": "refractive index and optical absorption", "method": {"name": "r²SCAN+U by independent particles, moved to HSE06's gap, without excitons, local fields, phonons or spin–orbit coupling", "program": "dft", "known_error": "We have no test on magnets, and in our tests on 54 other crystals with direct gaps over 1.2 eV, it missed the refractive index measured below the gap by 3% on average."}, "notes": ["The onsets share the error of HSE06's gap. In our tests on 44 magnetic insulators of 3d metals, HSE06 missed the measured gap, mostly an edge of absorption, by 0.7 eV on average, and was usually too wide.", "The remaining notes are on the crystal's structure and ground state.", "In our tests on five chlorides and bromides, the gap in r²SCAN with a U was up to 1.5 eV too narrow. We have tested no fluoride, whose gap may be several eV too narrow.", "r²SCAN+U can choose the wrong magnetic order, or give one to a crystal that really has none."], "caution": "Some of these results are doubtful; see the notes after them.", "structure": {"cell": {"a": 8.467}, "sites": [["Sr", "4a", 0, 0, 0], ["Cr", "4b", 0.5, 0.5, 0.5], ["F", "24e", 0.2845, 0, 0]], "relaxed_in": "r²SCAN+U (U = 1 eV on Cr)", "starting_structure": "a calculated one from the Alexandria database"}, "values": {"refractive_index_at_long_wavelengths": 1.44, "electronic_permittivity": 2.06, "refractive_index_at_589_nm": 1.45, "abbe_number": 33, "onset_of_direct_absorption_at_1_per_μm_eV": 3.37, "onset_above_band_gap_eV": 0.14, "onset_of_direct_absorption_at_10_per_μm_eV": 5.44, "direct_absorption_at_589_nm_per_μm": 0, "efficiency_of_an_ideal_solar_cell_0.5_μm_thick_by_direct_absorption_percent": 0.6}, "ground_state": {"method": "r²SCAN+U", "program": "dft", "energy_above_hull_meV_per_atom": 43, "magnetic_order": "ferromagnetic", "kind_of_order_is_decided_in_this_method": false}, "notes_on_the_results": {"notes": ["Every transition is moved up by 2.10 eV, which makes the least direct gap 3.36 eV, as in HSE06. The band gap in HSE06 is 3.24 eV, and without phonons nothing is absorbed between the two.", "The transition across r²SCAN+U's least direct gap, at X, is forbidden or nearly so: its Kane energy 2|p|²/m is under 0.01 eV. No transition at that point up to 3.0 eV higher has a mean Kane energy of 1 eV.", "The polarisations' onsets lie close together: their spread, from where one reaches 1 per μm to where all do, is 0.01 eV.", "Up to 10 eV, the mean ε₂, smoothed by 0.1 eV, has peaks of 2.2 at 5.6 eV, 1.5 at 7.1 eV, 3.7 at 8.4 eV and 3.7 at 9.7 eV.", "The shift exceeds the gap that it corrects, so the strength of the absorption near the edge is uncertain. Where that absorption is strong, the index is uncertain too, even at long wavelengths. In a magnet one shift for all transitions is crude, and those within an ion's own shell, which colour many such crystals, are missing. Its magnetic order, with its orbitals, has less symmetry than the given structure, and so adds to any difference between polarisations. Domains, or warmth, would average that part out.", "The order of its spins splits polarisations that the given structure makes alike, so the spread of the onsets is unsure, and the birefringence may owe something to that order.", "The remaining notes are on the crystal's structure and ground state.", "The crystal lies 43 meV per atom above another structure of this formula, one from the Materials Project in space group C2/m.", "The magnetic order is undecided, since the lowest states are too close to rank with confidence.", "The gap depends on the order: in r²SCAN+U and on the same k-points, another state, with opposed spins and no net moment, has a gap that is 0.09 eV wider."]}, "run_times": {"this_property": ["HSE06 single point (8 atoms, 4×4×4 k-mesh, spin-polarised): 20 s on 16 vCPUs (Intel Xeon).", "r²SCAN+U single point with independent-particle optics (8 atoms, 400 k-points, 75 bands, k·p interpolation between the k-points, spin-polarised): 50 s on 4 vCPUs (Intel Xeon).", "r²SCAN+U single point with independent-particle optics (8 atoms, 400 k-points, 1 k-point for the optics, 22 empty bands, spin-polarised): 54 s on 4 vCPUs (Intel Xeon).", "Together these used 12 vCPU-minutes."]}}